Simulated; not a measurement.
{"formula": "Al4SnSe7", "space_group": "Pc", "property": "Mössbauer parameters", "of": {"nucleus": "119Sn"}, "method": {"name": "r²SCAN+rVV10", "program": "dft", "known_error": "In our tests its isomer shifts missed 27 measured ones by 0.12 mm/s on average, and its splittings were typically a quarter off, and too large for tin(II)."}, "notes": ["The parameters are for atoms at rest. Velocities are for the γ ray of 23.87 keV. The splitting has the sign of eQVzz, for the excited level's tabulated quadrupole moment Q of −132 mb (Stone, IAEA, INDC(NDS)-0833, 2021).", "The isomer shift is against CaSnO₃ or SnO₂, from the density at the nucleus by a straight line that is fitted to the measured shifts of 27 sites. How well it ranks similar crystals hasn't been tested.", "Spin–orbit coupling is left out, which can move the gradients at and beside Sn. In our tests it moved some heavy elements' by next to nothing, and Bi's in Bi₂Se₃ by over half.", "The remaining notes are on the crystal's structure and ground state.", "The gap in r²SCAN+rVV10 is typically 20 to 30% too narrow, by our tests."], "values": {"sites": {"Sn": {"isomer_shift_mm_per_s": 3.5, "quadrupole_splitting_mm_per_s": 1.11, "Vzz_1e21_V_per_m2": -12.9, "asymmetry": 0.49, "Vzz_axis": "at 42° to its shortest bond (to Se)"}}}, "structure": {"cell": {"a": 7.597, "b": 6.685, "c": 13.022, "beta": 106.45}, "sites": [["Al", "2a", 0, 0.0598, 0], ["Al", "2a", 0.2489, 0.4235, 0.5067], ["Al", "2a", 0.3708, 0.2467, 0.2404], ["Al", "2a", 0.5041, 0.0722, 0.0025], ["Sn", "2a", 0.8457, 0.3657, 0.1917], ["Se", "2a", 0.0914, 0.0582, 0.1922], ["Se", "2a", 0.2144, 0.2437, 0.9266], ["Se", "2a", 0.3669, 0.4165, 0.693], ["Se", "2a", 0.4807, 0.2654, 0.4364], ["Se", "2a", 0.6058, 0.053, 0.1946], ["Se", "2a", 0.7304, 0.2618, 0.9534], ["Se", "2a", 0.958, 0.2732, 0.4354]], "relaxed_in": "r²SCAN+rVV10", "starting_structure": "a guess, made by putting other elements into another crystal's structure, and relaxing or resizing it with learned potentials"}, "ground_state": {"method": "r²SCAN+rVV10", "program": "dft", "energy_above_hull_meV_per_atom": 0, "magnetic_order": "none"}, "notes_on_the_results": {"notes": ["By Löwdin's projections, Sn's valence shell holds 1.87 s and 1.65 p electrons, of which the p orbital along the axis of Vzz holds 0.66 electrons, and the two across it 0.50 each on average. These counts move charge from anions to cations, so they compare only between sites with like neighbours, and to about 0.03 electron. In our tests an imbalance of under 0.2 electron followed the gradient poorly. In a few test crystals an s electron was worth about +3.6 mm/s of shift, and a p electron −0.4."]}, "run_times": {"this_property": ["r²SCAN+rVV10 single point with electric field gradients (24 atoms, 72 k-points): 41 s on 16 vCPUs (AMD EPYC).", "r²SCAN+rVV10 single point (24 atoms, 72 k-points): 55 s on 16 vCPUs (AMD EPYC).", "Together these used 26 vCPU-minutes."]}}